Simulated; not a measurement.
{"formula": "Al2O3", "space_group": "R-3c", "property": "point defect", "of": {"defect": "interstitial Na"}, "method": {"name": "DD-RSH-CAM supercell at one k-point, with the atoms relaxed from where r²SCAN left them after a search in PBEsol, and corrected for its size, with r²SCAN's changes of energy in a larger supercell of 190 atoms", "program": "VASP 6.6.1, with our DFT code for the band gap and the permittivities, and pydefect 0.10.1 for the correction", "known_error": "This sort of defect wasn't checked systematically, but donors' levels deeper than 0.1 eV were 0.4 eV from measured ones on average, and anion vacancies' 0.2 eV; those tests had no larger supercell and no relaxation in the hybrid. This method failed a later check on impurities of many sorts, though it would have passed without the cases in Ge. It missed 6 of 24 measured levels, and we allowed at most a fifth. With each missed one put at a band edge, it was off by 19% of the gap on average, and a guess of mid-gap by 28%. That leaves out 82 more, which it hadn't settled or hadn't been run for. Of the 17 in hosts other than Ge it missed 3, and was off by 14%, against that guess's 25%."}, "notes": ["Charges from +1 to −1 were calculated, in a supercell of 80 atoms whose images lie 9.5 Å apart. There, at one mean-value k-point, away from Γ, VASP relaxed six defect structures with PBEsol, and then, with r²SCAN, the best at each charge that the defect held. A relaxation stops, often at its first step in the second functional, once it is predicted to gain under 4 meV more in the first or 8 meV in the second, and that gain is counted. One that runs out of steps may have up to 50 meV left. The size correction (after Kumagai and Oba) uses a static permittivity of 9.3 to 11.3 by axis.", "Only its likeliest places were calculated, so a lower one may have been missed. Only the nearest neighbours are listed, so longer bonds may be left out.", "In our tests on nine oxides of Zn, Cd or main-group metals, DD-RSH-CAM's gap was always wider than the measured one, by 0.7 eV on average. So this gap may be too wide, and levels may lie nearer one edge or both than is given.", "The remaining notes are on the crystal's structure and ground state.", "The gap in r²SCAN is typically 20 to 30% too narrow, by our tests."], "caution": "Some of these results are doubtful; see the notes after them.", "values": {"host_band_gap_eV": 10.05, "stable_charges": [1, 0], "further_charges_may_be_stable": true, "transition_levels": [{"charges": "+1/0", "above_valence_band_eV": null, "below_conduction_band_eV": null}]}, "structure": {"cell": {"a": 4.759, "c": 12.995}, "sites": [["Al", "12c", 0, 0, 0.1481], ["O", "18e", 0.3064, 0, 0.25]], "relaxed_in": "r²SCAN", "starting_structure": "a measured one from the Crystallography Open Database"}, "ground_state": {"method": "r²SCAN", "program": "our DFT code", "energy_above_hull_meV_per_atom": 0, "magnetic_order": "none"}, "notes_on_the_results": {"notes": ["VASP then relaxed the perfect cell and two of the defect's structures in DD-RSH-CAM, on the same lattice. The perfect cell's atoms hardly moved. The valence-band top is the perfect cell's highest level, moved by r²SCAN's step from its k-point to the true top. The gap of 10.05 eV is DD-RSH-CAM's by our DFT code on r²SCAN's structure, less the 0.01 eV by which relaxing narrowed it at the cell's k-point. DD-RSH-CAM's share of exact exchange falls from 100% at short range to 33% at long range, which is the inverse of the crystal's electronic permittivity, and is half way between at 0.3 Å.", "With r²SCAN, VASP also relaxed the states that are stable or nearly so in a larger supercell, of 190 atoms whose images lie 12.7 Å apart, and corrected them likewise. That changed their energies by +0.01 eV at +1 and −0.10 eV at 0. DD-RSH-CAM wasn't run in that cell, and its energies at those charges are given the same changes. A still larger cell might move a level by up to as much again, either way.", "As the Fermi level rises through the gap, the defect's charge goes from +1 to 0. (+1/0) isn't settled: at a charge of 0, the study in r²SCAN, with self-interaction taken out, traps its electron, and the hybrid binds it less than that study does, and by under 0.6 eV if at all, starting from a structure from that study. It isn't known whether the defect can turn negative.", "Counting from the valence-band top, the study from r²SCAN's energies, in HSE06's gap of 8.1 eV, has (+1/0) at 7.77 eV. That puts (+1/0) 0.33 eV below HSE06's conduction-band bottom. That study's energy at a charge of 0 isn't plain r²SCAN's, whose self-interaction tends to spread a carrier. The trapped electron's energy is taken from its orbital, as calculated in the same structure without that carrier. Not all of that study's levels are settled.", "At a charge of +1, it has 6 O at 2.02 Å and 2 Al at 2.22 Å.", "The defect's own relaxation in DD-RSH-CAM gained 0.01 eV at +1. With self-interaction taken out, the study in r²SCAN traps an electron 0.33 eV from the conduction-band bottom, at a charge of 0. Methods can differ by half an eV or more on such a carrier, even on one structure.", "These further numbers aren't settled. A state at a charge of 0 isn't counted, since a carrier is bound less than in r²SCAN with its self-interaction taken out. If it is counted, then by DD-RSH-CAM's own states, at +1 and 0, (+1/0) lies 0.22 eV below the conduction-band bottom.", "No starting structure put a second electron into the first one's distortion, so a state with two may lie lower than any here, which would deepen its level or add one.", "The functionals r²SCAN, HSE06 and DD-RSH-CAM agree that this defect can turn positive (a donor level), and that it is stable at a charge of +1 and 0. A level counts here however deep it is, and needn't dope the crystal. Further charges may be stable in each. No level has a value in two of them. These results aren't independent: each hybrid starts from r²SCAN's structures and spins and tries no other charge, and r²SCAN takes HSE06's band edges.", "Across a series of dopants between the atoms in this crystal, r²SCAN, HSE06 and DD-RSH-CAM agree on the trend of the levels that all three give as values. Among 8 dopants, 30 pairs of those levels have the same charges and lie at least 5% of the gap apart in some functional, and all three put 30 of these pairs in the same order. That leaves out any level that one of them doesn't settle, on which they may agree less. On whether a dopant can turn positive, negative, both or neither anywhere in the gap, they agree for 8 of the 8 whose stable charges all three give."]}, "run_times": {"this_property": ["Our DFT code, r²SCAN DFPT permittivity and Born charges with their ground state (10 atoms, 100 k-points, further k-points of its own for the field's response): 6 s on 4 vCPUs (AMD EPYC 9R45).", "Our DFT code, RPA@r²SCAN dielectric matrix at one q-point with its ground state (10 atoms, 9 k-points, 763 empty bands, 150 eV screening cutoff): 12 s on 4 vCPUs (Intel Xeon).", "Our DFT code, DD-RSH-CAM single point (10 atoms, 4×4×4 k-mesh): 7 s on 16 vCPUs (AMD EPYC).", "Our DFT code, DD-RSH-CAM's screened stand-in single point with band energies (10 atoms, 4×4×4 k-mesh, bands at 1 k-point): 6 s on 16 vCPUs (AMD EPYC).", "Our DFT code, r²SCAN single point (10 atoms, 100 k-points): 6 s on 4 vCPUs (Intel Xeon).", "Our DFT code, HSE06 single point with band energies (10 atoms, 4×4×4 k-mesh, bands at 1 k-point): 9 s on 16 vCPUs (AMD EPYC).", "Our DFT code, r²SCAN single point with band energies (10 atoms, 6×6×6 k-mesh, bands at 4 k-points): 5 s on 4 vCPUs (Intel Xeon).", "Our DFT code, r²SCAN DFPT Γ-point phonons, permittivity and Born charges with their ground state (10 atoms, 100 k-points, further k-points of its own for the field's response): 9 s on 16 vCPUs (AMD EPYC).", "pydefect, finite-size charge corrections, 12 runs: 2 to 3 s each on 4 vCPUs (AMD EPYC), summing to 27 s.", "Its runs, timed or not, include those on the perfect crystal, and the semilocal search for the defect's structures."]}}